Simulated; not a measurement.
{"formula": "Y2AgSi2", "space_group": "P4/mbm", "property": "Bader charges", "method": {"name": "r²SCAN, with Bader's analysis of the density", "program": "our DFT code", "known_error": "In our tests on over 100 crystals, our DFT code's and VASP's mean charges of an element differed by 0.01 e in the median, and by about 0.3 e at most, in perchlorates, where our DFT code's match a calculation with all the electrons."}, "notes": ["A Bader charge is not an oxidation state: in a salt it's usually smaller, and in an alloy it also counts how the atoms share the space.", "Our own script averages the atoms' charges, and gives any maximum of the density on a bond between two like atoms of a non-metal or metalloid to those atoms.", "Electrons between the atoms, as in an electride, count as an atom's unless the density has a maximum there."], "values": {"mean_charges_e": {"Y": 1.6, "Ag": -0.77, "Si": -1.22}, "mean_basin_volumes_Å3": {"Y": 16.1, "Ag": 25.1, "Si": 23.6}}, "structure": {"cell": {"a": 6.994, "c": 4.266}, "sites": [["Y", "4g", 0.1766, 0.6766, 0], ["Ag", "2b", 0, 0, 0.5], ["Si", "4h", 0.3797, 0.8797, 0.5]], "relaxed_in": "r²SCAN", "starting_structure": "a calculated one from the Open Quantum Materials Database"}, "ground_state": {"method": "r²SCAN", "program": "our DFT code", "energy_above_hull_meV_per_atom": 38, "magnetic_order": "none"}, "run_times": {"this_property": ["Our DFT code, r²SCAN single point with Bader charges (10 atoms, 400 k-points): 15 s on 4 vCPUs (AMD EPYC)."]}}